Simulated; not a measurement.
{"formula": "SrCaAg2", "space_group": "Amm2", "property": "optical response and colour of a metal", "method": {"name": "r²SCAN", "program": "dft", "known_error": "In our tests on 21 metals, its reflectance near 633 nm missed the measured one by 4 percentage points in the median, but by 19 to 28 in copper, TiN and AuAl₂, and in an earlier test by 38 in VN."}, "notes": ["The spectrum is that of independent particles, without local fields or spin–orbit coupling. The free electrons' damping isn't calculated, but taken as 0.1 eV. The transitions between bands are smeared by 0.1 eV, and their lifetimes, which would smooth peaks and dips, are left out.", "A reflectance is a flat surface's at normal incidence, and the colour is that of its mirror reflection in daylight. They and ε are means over polarisations. The film is free-standing and has that mean ε, and the sunlight is AM1.5G. The sphere is far smaller than the wavelength, and a value for a range is a mean over photon energy.", "r²SCAN puts the filled d bands of Ag too high, so any transitions from them begin too low, in a true metal by some tenths of an eV.", "The lowest plasmon is taken as the first energy at which ε₁ rises through zero with an ε₂ under 2, or under 5 if that zero is sharp. The strongest peak of energy loss can lie far higher."], "structure": {"cell": {"a": 4.699, "b": 4.289, "c": 11.609}, "sites": [["Sr", "2a", 0, 0, 0], ["Ca", "2b", 0.5, 0, 0.2812], ["Ag", "2a", 0, 0, 0.7166], ["Ag", "2b", 0.5, 0, 0.5765]], "relaxed_in": "r²SCAN", "starting_structure": "a calculated one from the Alexandria database"}, "values": {"unscreened_plasma_energy_of_free_electrons_eV": 4.52, "least_unscreened_plasma_energy_over_polarisations_eV": 3.98, "polarisation_of_plasmon_and_onset": "along a", "lowest_plasmon_eV": 4.4, "interband_onset_eV": null, "width_of_clear_window_above_plasmon_eV": 0.0, "reflectance_percent": {"450 nm": 63, "550 nm": 65, "633 nm": 69, "650 nm": 69}, "permittivity_at_633_nm": {"ε1": -10, "ε2": 9.8}, "interband_ε2": {"0.5 eV": 42, "0.75 eV": 45, "1 eV": 23, "1.25 eV": 17, "1.5 eV": 12, "2 eV": 8.8, "3 eV": 3.1, "5 eV": 2.6}, "plasmonic_quality_−ε1/ε2_at_633_nm": 1.0, "colour_CIELAB": {"L*": 85, "a*": 0, "b*": 2, "C*": 2}, "sunlight_absorbed_by_an_opaque_piece_percent": 32, "daylight_through_a_10_nm_film_percent": 43, "width_of_hyperbolic_range_eV": 0.0, "absorption_of_a_small_sphere_in_water_um2_per_um3": {"400 to 700 nm": 43, "700 to 1350 nm": 6.8}, "mean_interband_ε2_from_800_to_2500_nm": 27}, "ground_state": {"method": "r²SCAN", "program": "dft", "energy_above_hull_meV_per_atom": 12, "magnetic_order": "none"}, "notes_on_the_results": {"notes": ["The free electrons' plasma energy is 4.52 eV (5.3 along a, 4.2 along b and 4.0 along c). The plasmon is given for light polarised along a, where the crystal conducts best. With the transitions between bands, the lowest plasmon lies at 4.40 eV, where that polarisation's ε₁ rises through zero and ε₂, with the free electrons' part, is 1.9. By axis, the lowest plasmons are: 4.40 eV along a, 4.02 eV along b and 4.47 eV along c.", "Up to 8 eV, the mean ε₂ of the transitions between bands has a local peak of 3.2 at 5.9 eV. For light polarised along a, the ε₂ of the transitions between bands is already over 1 at 0.3 eV, the lowest energy that is looked at, so no onset is given. It is over 1 at the plasmon, so no clear window, in which it would stay under 1, opens there.", "At 633 nm, depending on the polarisation, it reflects 69% along a, 65% along b and 71% along c, a contrast of 6 points.", "Between 0.5 and 5 eV, a small sphere of it in water absorbs with its most prominent peak at 3.24 eV, where its cross-section for each volume is 134 μm² per μm³ and ε is −3.0 + 2.1i for the polarisation that absorbs most. The sphere's plasmon needs ε₁ near −3.5 and a small ε₂.", "From 5.90 eV to 6.41 eV, ε₁ is negative for one polarisation and positive for another, and that is the widest of several such stretches. But to count as hyperbolic it has to be larger in size than ε₂ in both, and no such range is 0.05 eV wide. Within that stretch it comes nearest at 6.16 eV, where ε is −0.06 + 2.6i along a, 0.56 + 3.3i along b and −0.40 + 2.6i along c."]}, "run_times": {"this_property": ["r²SCAN single point with independent-particle optics (4 atoms, 480 k-points, 120-point k-mesh for the optics, 73 bands, k·p interpolation between the k-points): 37 s on 4 vCPUs (AMD EPYC)."]}}